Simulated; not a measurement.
{"formula": "C10H12F6O6", "space_group": "P2_1", "property": "electric field gradients and quadrupole couplings", "method": {"name": "r²SCAN+rVV10", "program": "dft", "known_error": "In our tests on 74 crystals, 83 quadrupole couplings of various elements lay typically 10% from the measured ones, and within 25% four times in five, though small ones can be far off."}, "notes": ["The gradients are for atoms at rest. Vzz is the tensor's principal value of largest size. A coupling is the size of eQVzz/h, for the isotope's tabulated quadrupole moment Q (Stone, IAEA, INDC(NDS)-0833, 2021). A site's number counts its element's sites in the structure's order.", "Our tests had no ²H. Where water or a CH₃, NH₃ or NH₄ group turns, a measured coupling is an average, and can be far smaller.", "The remaining notes are on the crystal's structure and ground state.", "In a crystal of molecules, the gap in r²SCAN+rVV10 was typically 35 to 45% narrower than by G₀W₀ in our tests."], "caution": "Some of these results are doubtful; see the notes after them.", "structure": {"cell": {"a": 7.149, "b": 4.797, "c": 17.784, "beta": 97}, "sites": [["C", "2a", 0.0411, 0, 0.3518], ["C", "2a", 0.0453, 0.8777, 0.2738], ["C", "2a", 0.0947, 0.4161, 0.8635], ["C", "2a", 0.1245, 0.4627, 0.7818], ["C", "2a", 0.1336, 0.1986, 0.5762], ["C", "2a", 0.1623, 0.0461, 0.069], ["C", "2a", 0.3178, 0.2624, 0.0673], ["C", "2a", 0.3302, 0.1219, 0.5586], ["C", "2a", 0.4093, 0.3378, 0.1472], ["C", "2a", 0.4617, 0.0788, 0.6325], ["H", "2a", 0.0361, 0.2264, 0.35], ["H", "2a", 0.0506, 0.2039, 0.8749], ["H", "2a", 0.0571, 0.6503, 0.2773], ["H", "2a", 0.1601, 0.9336, 0.3916], ["H", "2a", 0.1565, 0.6835, 0.7744], ["H", "2a", 0.1755, 0.9525, 0.2543], ["H", "2a", 0.2195, 0.4699, 0.9024], ["H", "2a", 0.2004, 0.7985, 0.5123], ["H", "2a", 0.2498, 0.3476, 0.7707], ["H", "2a", 0.2521, 0.453, 0.0424], ["H", "2a", 0.3892, 0.2954, 0.5291], ["H", "2a", 0.4811, 0.819, 0.9945], ["O", "2a", -0.0027, 0.0588, 0.5528], ["O", "2a", 0.0551, 0.108, 0.1218], ["O", "2a", 0.1344, 0.4225, 0.6189], ["O", "2a", 0.1449, 0.8479, 0.0267], ["O", "2a", 0.326, 0.8795, 0.5151], ["O", "2a", 0.4558, 0.158, 0.0256], ["F", "2a", 0.2995, 0.5007, 0.1846], ["F", "2a", 0.3796, 0.9213, 0.6822], ["F", "2a", 0.3798, 0.4478, 0.3807], ["F", "2a", 0.4293, 0.9788, 0.857], ["F", "2a", 0.4529, 0.1089, 0.1891], ["F", "2a", 0.4886, 0.8212, 0.3334]], "relaxed_in": "r²SCAN+rVV10", "starting_structure": "a measured one from the Crystallography Open Database"}, "values": {"sites": {"C1": {"Vzz_1e21_V_per_m2": 5.59, "asymmetry": 0.18}, "C2": {"Vzz_1e21_V_per_m2": -0.62, "asymmetry": 0.89}, "C3": {"Vzz_1e21_V_per_m2": 5.4, "asymmetry": 0.08}, "C4": {"Vzz_1e21_V_per_m2": 0.76, "asymmetry": 0.97}, "C5": {"Vzz_1e21_V_per_m2": 3.52, "asymmetry": 0.82}, "C6": {"Vzz_1e21_V_per_m2": 3.34, "asymmetry": 0.84}, "C7": {"Vzz_1e21_V_per_m2": 3.05, "asymmetry": 0.76}, "C8": {"Vzz_1e21_V_per_m2": 2.8, "asymmetry": 0.8}, "C9": {"Vzz_1e21_V_per_m2": -4.14, "asymmetry": 0.02}, "C10": {"Vzz_1e21_V_per_m2": -4.13, "asymmetry": 0.03}, "H1": {"Vzz_1e21_V_per_m2": 2.74, "asymmetry": 0.09, "isotope": "2H", "quadrupole_coupling_size_MHz": 0.19, "highest_NQR_line_MHz": 0.146}, "H2": {"Vzz_1e21_V_per_m2": 2.65, "asymmetry": 0.08, "isotope": "2H", "quadrupole_coupling_size_MHz": 0.183, "highest_NQR_line_MHz": 0.141}, "H3": {"Vzz_1e21_V_per_m2": 2.74, "asymmetry": 0.03, "isotope": "2H", "quadrupole_coupling_size_MHz": 0.189, "highest_NQR_line_MHz": 0.143}, "H4": {"Vzz_1e21_V_per_m2": 2.67, "asymmetry": 0.09, "isotope": "2H", "quadrupole_coupling_size_MHz": 0.185, "highest_NQR_line_MHz": 0.143}, "H5": {"Vzz_1e21_V_per_m2": 2.71, "asymmetry": 0.04, "isotope": "2H", "quadrupole_coupling_size_MHz": 0.188, "highest_NQR_line_MHz": 0.143}, "H6": {"Vzz_1e21_V_per_m2": 2.72, "asymmetry": 0.03, "isotope": "2H", "quadrupole_coupling_size_MHz": 0.188, "highest_NQR_line_MHz": 0.142}, "H7": {"Vzz_1e21_V_per_m2": 2.68, "asymmetry": 0.07, "isotope": "2H", "quadrupole_coupling_size_MHz": 0.185, "highest_NQR_line_MHz": 0.142}, "H8": {"Vzz_1e21_V_per_m2": 3.79, "asymmetry": 0.14, "isotope": "2H", "quadrupole_coupling_size_MHz": 0.262, "highest_NQR_line_MHz": 0.206}, "H9": {"Vzz_1e21_V_per_m2": 2.76, "asymmetry": 0.03, "isotope": "2H", "quadrupole_coupling_size_MHz": 0.191, "highest_NQR_line_MHz": 0.145}, "H10": {"Vzz_1e21_V_per_m2": 2.42, "asymmetry": 0.06, "isotope": "2H", "quadrupole_coupling_size_MHz": 0.167, "highest_NQR_line_MHz": 0.128}, "H11": {"Vzz_1e21_V_per_m2": 2.53, "asymmetry": 0.06, "isotope": "2H", "quadrupole_coupling_size_MHz": 0.175, "highest_NQR_line_MHz": 0.133}, "H12": {"Vzz_1e21_V_per_m2": 3.24, "asymmetry": 0.2, "isotope": "2H", "quadrupole_coupling_size_MHz": 0.224, "highest_NQR_line_MHz": 0.179}, "O1": {"Vzz_1e21_V_per_m2": -13.9, "asymmetry": 0.09, "Vzz_axis": "at 89° to its shortest bond (to C)", "isotope": "17O", "quadrupole_coupling_size_MHz": 8.63, "highest_NQR_line_MHz": 2.58}, "O2": {"Vzz_1e21_V_per_m2": 15.2, "asymmetry": 0.29, "Vzz_axis": "at 31° to its shortest bond (to C)", "isotope": "17O", "quadrupole_coupling_size_MHz": 9.43, "highest_NQR_line_MHz": 2.79}, "O3": {"Vzz_1e21_V_per_m2": 15.1, "asymmetry": 0.25, "Vzz_axis": "at 30° to its shortest bond (to C)", "isotope": "17O", "quadrupole_coupling_size_MHz": 9.34, "highest_NQR_line_MHz": 2.77}, "O4": {"Vzz_1e21_V_per_m2": -14.5, "asymmetry": 0.03, "Vzz_axis": "at 90° to its shortest bond (to C)", "isotope": "17O", "quadrupole_coupling_size_MHz": 8.97, "highest_NQR_line_MHz": 2.69}, "O5": {"Vzz_1e21_V_per_m2": 17.3, "asymmetry": 0.99, "isotope": "17O", "quadrupole_coupling_size_MHz": 10.7, "highest_NQR_line_MHz": 2.84}, "O6": {"Vzz_1e21_V_per_m2": -17.1, "asymmetry": 0.95, "Vzz_axis": "at 89° to the line to its nearest atom, an H", "isotope": "17O", "quadrupole_coupling_size_MHz": 10.6, "highest_NQR_line_MHz": 2.82}, "F1": {"Vzz_1e21_V_per_m2": 27.4, "asymmetry": 0.04}, "F2": {"Vzz_1e21_V_per_m2": 27.0, "asymmetry": 0.02}, "F3": {"Vzz_1e21_V_per_m2": 27.4, "asymmetry": 0.01}, "F4": {"Vzz_1e21_V_per_m2": 27.3, "asymmetry": 0.04}, "F5": {"Vzz_1e21_V_per_m2": 27.2, "asymmetry": 0.05}, "F6": {"Vzz_1e21_V_per_m2": 27.4, "asymmetry": 0.04}}}, "ground_state": {"method": "r²SCAN+rVV10", "program": "dft", "energy_above_hull_meV_per_atom": 236, "magnetic_order": "none"}, "notes_on_the_results": {"notes": ["By Löwdin's projections, O2's p orbital along the axis of Vzz holds 1.28 electrons, and the two across it 1.70 each on average; O5's p orbital along the axis of Vzz holds 1.30 electrons, and the two across it 1.80 each on average; O6's p orbital along the axis of Vzz holds 1.92 electrons, and the two across it 1.49 each on average. These counts move charge from anions to cations, so they compare only between sites with like neighbours, and to about 0.03 electron. In our tests such counts followed large changes of a gradient, but not always those of about 10%.", "Where the asymmetry is near 1, Vzz's sign and axis say little.", "The remaining notes are on the crystal's structure and ground state.", "Its volume ends 6% smaller than in the measured structure from which it began. The calculation leaves out thermal and zero-point expansion."]}, "run_times": {"this_property": ["r²SCAN+rVV10 single point with electric field gradients (68 atoms, 80 k-points): 48 s on 16 vCPUs (Intel Xeon).", "r²SCAN+rVV10 single point (68 atoms, 80 k-points): 1.9 min on 16 vCPUs (Intel Xeon).", "Together these used 44 vCPU-minutes."]}}